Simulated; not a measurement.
{"formula": "VMnFe", "space_group": "P3m1", "property": "magnetocrystalline anisotropy and orbital moments", "method": {"name": "r²SCAN with spin–orbit coupling, in the projected form, by second variation, summed by tetrahedra", "program": "dft", "known_error": "On 20 ferromagnetic metals in our tests, given their measured structures and orders, it had the measured easy direction for 16 and the anisotropy constant within a factor of two for 10, but another order can reverse its sign. r²SCAN has no unique form for spins that can tilt. On 60 random magnets with small cells, in the DFT code but with smearing, older PAW data and coarser k-meshes, the spin–orbit part in its multicollinear form, which we trust less, differed from the projected form's by a median of 21%, and had the other sign for 6. In the projected form, second variation came within 10% of self-consistent runs for 56 of the 58 of those that had both."}, "notes": ["The anisotropy is for 0 K, and includes the dipolar energy. We haven't tested the orbital moments against measurements.", "The remaining notes are on the crystal's structure and ground state.", "r²SCAN puts the magnetic metals Cr, Fe and Co too low in energy beside many of their compounds, so one that has been made can seem unstable, most of all where that element is among its competing phases.", "r²SCAN can give a metal moments that are too large, or that the real one lacks, and can choose the wrong order.", "r²SCAN's large moments on V made several metals' volumes over 5% too large in our tests."], "caution": "Some of these results are doubtful; see the notes after them.", "structure": {"cell": {"a": 4.131, "c": 5.072}, "sites": [["V", "1a", 0, 0, 0], ["V", "1b", "1/3", "2/3", 0.3561], ["Mn", "1a", 0, 0, 0.507], ["Mn", "1c", "2/3", "1/3", 0.1838], ["Fe", "1b", "1/3", "2/3", 0.8441], ["Fe", "1c", "2/3", "1/3", 0.6854]], "relaxed_in": "r²SCAN", "starting_structure": "a calculated one from the Alexandria database"}, "values": {"anisotropy_constant_MJ_per_m3": 0.0043, "anisotropy_energy_meV_per_magnetic_atom": 0.0003, "easy_axis": "c", "direction_is_clear_of_the_k_point_error": false, "spin_magnetisation_T": 0.83, "orbital_moments_μB": {"spins along c": {"V1": -0.029, "V2": -0.021, "Mn1": 0.015, "Mn2": 0.011, "Fe1": 0.044, "Fe2": 0.054}, "spins along a": {"V1": -0.025, "V2": -0.026, "Mn1": 0.011, "Mn2": 0.015, "Fe1": 0.042, "Fe2": 0.053}}}, "ground_state": {"method": "r²SCAN", "program": "dft", "energy_above_hull_meV_per_atom": 42, "magnetic_order": "ferrimagnetic"}, "notes_on_the_results": {"notes": ["In the calculated order, spins are opposed in all of the Fe1–V2 pairs at 2.47 Å and in all of the Mn1–V1 pairs at 2.50 Å. An element's sites are numbered as they come in the structure. The real crystal's pattern can be another.", "Spin–orbit coupling is added to the collinear state by second variation. In r²SCAN the spin moments within atomic spheres are V1 −1.86, V2 −1.82, Mn1 2.70, Mn2 2.59, Fe1 2.48, Fe2 2.49 μB. The magnetic atoms are taken to be those of V1, V2, Mn1, Mn2, Fe1 and Fe2.", "The easy axis comes out as c. Spins at right angles to it, along a, cost 0.0003 meV per magnetic atom more, so K = 0.0043 MJ/m³, to within about 0.0399 from the k-points and how they are summed. K is too near its error, so which direction is easier isn't settled.", "In meV per magnetic atom, the energy along a less that along c is made of +0.0029 from spin–orbit coupling in second variation with smearing, +0.0000 from removing the smearing and −0.0025 from the dipolar fields between the atoms (without a sample's shape). Half the change in each element's spin–orbit energy is V +0.0021, Mn −0.0128, Fe +0.0137. That splits what two elements cause together equally between them, and would add up to the first part if second order were exact.", "Orbital moments are means over a site's atoms, projected on orthogonalised (Löwdin) atomic orbitals, in second variation, and positive where parallel to the atom's spin.", "The anisotropy field 2|K|/M would be 0.0131 T and the hardness 0.09, but no field, magnetic hardness or energy product is given as a value, since K's sign isn't settled.", "The elements' parts nearly cancel, so second variation may be far off a self-consistent result.", "The dipolar part is summed over the spin density of the run without spin–orbit coupling. It leaves out each atom's field on itself, taking an atom to be all the points that lie nearest to it. With touching spheres as the atoms, it would be −0.0023 meV per magnetic atom, in place of −0.0025.", "In its projected form, r²SCAN sees the spin density only along the direction that is being tested, so a tilt of the spins away from that direction has no exchange field.", "The finest k-mesh has 3,888 points. The directions' energies are summed on it by tetrahedra, which have no smearing but converge more slowly with the k-mesh. The density, the spin and orbital moments and the elements' shares have a Gaussian smearing of 0.1 eV. The PAW data and the cutoff, of 561 eV, are the defaults of the DFT code."]}, "run_times": {"this_property": ["r²SCAN single point (6 atoms, 486 k-points, spin-polarised): 13 s on 4 vCPUs (Intel Xeon).", "NumPy and SciPy, dipolar sum over the spin density: 2 s on 4 vCPUs (Intel Xeon).", "r²SCAN single point with force-theorem magnetic anisotropy, continued from the converged state (6 atoms, 486 k-points, 3,888-point k-mesh for the non-self-consistent bands, spin-polarised): 2.7 min on 4 vCPUs (Intel Xeon).", "Together these used 12 vCPU-minutes."]}}